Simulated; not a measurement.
{"formula": "Y2Mg3Cu", "space_group": "P6_3/mmc", "property": "orbital make-up of the electronic states", "method": {"name": "r²SCAN, with Löwdin's projections of the states", "program": "our DFT code", "known_error": "In our tests on 61 crystals, our DFT code and VASP agreed within 0.05 eV on a centre and 1 point on a share nine times in ten, but another choice of orbitals often changes a share by 10 to 60% of itself, and typically moves a centre by 0.1 eV, or by 0.3 for an early metal's d and 0.7 for a metal's p."}, "notes": ["Our DFT code projects the states on free atoms' orbitals, made orthogonal by Löwdin's method, and our own script averages over energy, so counts and shares are approximate.", "A shell's centre is the mean energy of the middle 80% of its filled states, over all its element's atoms, and its marks are the means around their 10% and 90% points. Its count includes its share of the bonds, so a formally empty shell has one too.", "Energies are from the Fermi level, and states are counted down to −12 eV, or −17 for Y 4d. A shell may have gaps between its marks, so its centre is a mean and needn't be a level. Weight in a distant band can pull a mark far out, and the centre too.", "Densities of states are of both spins, and are converged to about 5%, except beside narrow peaks and in dips. Those at the Fermi level are averaged over about 0.1 eV, so beside a steep edge they take in its tail.", "The rest of the states lies in shells that aren't named, such as most elements' outer s, or in no orbital, as between the atoms. Most metals' empty p shells aren't projected on, so their neighbours' counts and shares take in part of that weight.", "The d shell of Y is wide enough to take in part of the neighbours' states, so its weight in the filled states and at the Fermi level can be too high."], "structure": {"cell": {"a": 5.893, "c": 9.289}, "sites": [["Y", "4f", "1/3", "2/3", 0.0589], ["Mg", "6h", 0.8365, 0.673, 0.25], ["Cu", "2a", 0, 0, 0]], "relaxed_in": "r²SCAN", "starting_structure": "a calculated one from the Alexandria database"}, "values": {"filled_shells": {"Y 4d": {"electrons_per_atom": 2.4, "centre_eV": -1.34, "lower_mark_eV": -3.5, "upper_mark_eV": -0.2}, "Cu 3d": {"electrons_per_atom": 9.8, "centre_eV": -2.8, "lower_mark_eV": -3.1, "upper_mark_eV": -2.4}}, "states_at_the_fermi_level_per_eV_per_atom": 0.89, "mean_states_per_eV_per_atom_in_ranges_from_the_fermi_level": {"−1.5 to 0 eV": 0.6, "−0.3 to 0 eV": 0.75, "0 to 0.3 eV": 1.13, "0 to 1.5 eV": 0.79}, "shares_at_the_fermi_level_percent": {"Y 4d": 66, "Cu 3d": 2, "the rest": 32}, "states_at_the_fermi_level_per_eV_per_atom_of_its_element": {"Y 4d": 1.75, "Cu 3d": 0.1}}, "ground_state": {"method": "r²SCAN", "program": "our DFT code", "energy_above_hull_meV_per_atom": 92, "magnetic_order": "none"}, "notes_on_the_results": {"notes": ["Within 1.5 eV of the Fermi level the density of states, per eV and atom and averaged over about 0.1 eV, is highest (1.24) at +0.65 eV. It stays above half of that from −0.58 to +0.93 eV. Within 1.5 eV of the Fermi level it is lowest (0.21) at +1.45 eV."]}, "run_times": {"this_property": ["Our DFT code, r²SCAN single point with density of states (12 atoms, 196 k-points, 1,183-point k-mesh for the density of states): 21 s on 16 vCPUs (Intel Xeon)."]}}